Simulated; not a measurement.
{"series": "Responses to fields and strains: AlN with n Y on cation sites, in a cell of 48 formula units, with the dopants filling adjacent basal planes in turn, stress-free", "what_changes": "the number n", "about": "These values are gathered from the members' own records, and the series may have further members that aren't given here. A pair of members is compared in the methods that have both. The methods disagree on it if two put it in opposite orders, each by more than any stated margin, and it's otherwise too close to tell if one is within that margin. Signs are counted likewise. A percentage is null where the mean size is within the margin. Agreement between methods doesn't show that they're right.", "quantities": [{"quantity": "the wurtzite phase's static permittivity along c", "methods_and_checks": ["DFT, for one domain at 0 K, from structures that the learned potential PET-MAD proposed. Each functional has its own relaxations. Against measurements, the static permittivity of stress-free cells in r²SCAN+rVV10 had errors of −35 to +15% (9 values) in AlN and its alloys."], "members": [{"member": "n = 0 (Al48N48)", "r²SCAN+rVV10": 9.15, "r²SCAN": 9.17, "PBEsol": 9.79, "LDA": 9.53, "HSE06": 9.15}, {"member": "n = 4 (Al44Y4N48)", "r²SCAN+rVV10": 9.79, "r²SCAN": 9.81, "PBEsol": 10.47, "LDA": 10.21, "HSE06": 9.75}, {"member": "n = 8 (Al40Y8N48)", "r²SCAN+rVV10": 10.1, "r²SCAN": 10.14, "PBEsol": 10.82, "LDA": 10.57, "HSE06": 10.01}, {"member": "n = 12 (Al36Y12N48)", "note": "Its own record lists a doubt. In r²SCAN+rVV10, r²SCAN, PBEsol, LDA and HSE06 the wurtzite cell would deform if it were wholly free, so its permittivity is only that of a held cell.", "r²SCAN": 10.15, "PBEsol": 10.95, "LDA": 10.75, "HSE06": 9.92}]}, {"quantity": "the wurtzite phase's e33, in C/m²", "methods_and_checks": ["DFT, for one domain at 0 K, from structures that the learned potential PET-MAD proposed. Each functional has its own relaxations. Against measurements, the constants e of stress-free cells in r²SCAN+rVV10 had errors of −13 to +24% (14 values) in AlN and its alloys."], "members": [{"member": "n = 0 (Al48N48)", "r²SCAN+rVV10": 1.51, "r²SCAN": 1.46, "PBEsol": 1.59, "LDA": 1.64, "HSE06": 1.53}, {"member": "n = 4 (Al44Y4N48)", "r²SCAN+rVV10": 1.55, "r²SCAN": 1.5, "PBEsol": 1.63, "LDA": 1.7, "HSE06": 1.57}, {"member": "n = 8 (Al40Y8N48)", "r²SCAN+rVV10": 1.32, "r²SCAN": 1.27, "PBEsol": 1.42, "LDA": 1.48, "HSE06": 1.33}, {"member": "n = 12 (Al36Y12N48)", "note": "No value in r²SCAN+rVV10. It's unstable against some strain, so nothing that rests on its stiffness is given."}], "agreement": {"margin": 0.015, "all methods": {"on_each_member's_sign": {"agree": 3, "disagree": 0}, "on_each_pair's_order": {"agree": 3, "disagree": 0}}, "r²SCAN against r²SCAN+rVV10": {"on_each_member's_sign": {"agree": 3, "disagree": 0}, "on_each_pair's_order": {"agree": 3, "disagree": 0}, "mean_difference": -0.05, "mean_absolute_difference_as_percent_of_the_mean_size": 3.4, "mean_absolute_difference_in_changes_between_members_as_percent_of_their_mean_size": 0.0}, "PBEsol against r²SCAN+rVV10": {"on_each_member's_sign": {"agree": 3, "disagree": 0}, "on_each_pair's_order": {"agree": 3, "disagree": 0}, "mean_difference": 0.0867, "mean_absolute_difference_as_percent_of_the_mean_size": 5.9, "mean_absolute_difference_in_changes_between_members_as_percent_of_their_mean_size": 8.7}, "LDA against r²SCAN+rVV10": {"on_each_member's_sign": {"agree": 3, "disagree": 0}, "on_each_pair's_order": {"agree": 3, "disagree": 0}, "mean_difference": 0.147, "mean_absolute_difference_as_percent_of_the_mean_size": 10.0, "mean_absolute_difference_in_changes_between_members_as_percent_of_their_mean_size": 13.0}, "HSE06 against r²SCAN+rVV10": {"on_each_member's_sign": {"agree": 3, "disagree": 0}, "on_each_pair's_order": {"agree": 3, "disagree": 0}, "mean_difference": 0.0167, "mean_absolute_difference_as_percent_of_the_mean_size": 1.1, "mean_absolute_difference_in_changes_between_members_as_percent_of_their_mean_size": 4.3}}}, {"quantity": "the wurtzite phase's d33 with its plane clamped, in pm/V", "methods_and_checks": ["DFT, for one domain at 0 K, from structures that the learned potential PET-MAD proposed. Each functional has its own relaxations. Against measurements, the constants d of stress-free cells in r²SCAN+rVV10 had errors of −22 to +28% (9 values) in AlN and its alloys."], "members": [{"member": "n = 0 (Al48N48)", "r²SCAN+rVV10": 3.92, "r²SCAN": 3.81, "PBEsol": 4.48, "LDA": 4.43, "HSE06": 4.02}, {"member": "n = 4 (Al44Y4N48)", "r²SCAN+rVV10": 4.67, "r²SCAN": 4.53, "PBEsol": 5.33, "LDA": 5.3, "HSE06": 4.78}, {"member": "n = 8 (Al40Y8N48)", "r²SCAN+rVV10": 4.25, "r²SCAN": 4.1, "PBEsol": 4.95, "LDA": 4.91, "HSE06": 4.33}, {"member": "n = 12 (Al36Y12N48)", "note": "No value in r²SCAN+rVV10. It's unstable against some strain, so nothing that rests on its stiffness is given."}], "agreement": {"margin": 0.05, "all methods": {"on_each_member's_sign": {"agree": 3, "disagree": 0}, "on_each_pair's_order": {"agree": 3, "disagree": 0}}, "r²SCAN against r²SCAN+rVV10": {"on_each_member's_sign": {"agree": 3, "disagree": 0}, "on_each_pair's_order": {"agree": 3, "disagree": 0}, "mean_difference": -0.133, "mean_absolute_difference_as_percent_of_the_mean_size": 3.1, "mean_absolute_difference_in_changes_between_members_as_percent_of_their_mean_size": 5.3}, "PBEsol against r²SCAN+rVV10": {"on_each_member's_sign": {"agree": 3, "disagree": 0}, "on_each_pair's_order": {"agree": 3, "disagree": 0}, "mean_difference": 0.64, "mean_absolute_difference_as_percent_of_the_mean_size": 15.0, "mean_absolute_difference_in_changes_between_members_as_percent_of_their_mean_size": 18.7}, "LDA against r²SCAN+rVV10": {"on_each_member's_sign": {"agree": 3, "disagree": 0}, "on_each_pair's_order": {"agree": 3, "disagree": 0}, "mean_difference": 0.6, "mean_absolute_difference_as_percent_of_the_mean_size": 14.0, "mean_absolute_difference_in_changes_between_members_as_percent_of_their_mean_size": 20.0}, "HSE06 against r²SCAN+rVV10": {"on_each_member's_sign": {"agree": 3, "disagree": 0}, "on_each_pair's_order": {"agree": 3, "disagree": 0}, "mean_difference": 0.0967, "mean_absolute_difference_as_percent_of_the_mean_size": 2.3, "mean_absolute_difference_in_changes_between_members_as_percent_of_their_mean_size": 4.0}}}, {"quantity": "the wurtzite phase's thickness coupling kt², in %", "methods_and_checks": ["DFT, for one domain at 0 K, from structures that the learned potential PET-MAD proposed. Each functional has its own relaxations. Against measurements, the coupling of stress-free cells in r²SCAN+rVV10 had errors of −4 to +94% (7 values) in AlN and its alloys."], "members": [{"member": "n = 0 (Al48N48)", "r²SCAN+rVV10": 6.8, "r²SCAN": 6.4, "PBEsol": 7.6, "LDA": 7.9, "HSE06": 7.1}, {"member": "n = 4 (Al44Y4N48)", "r²SCAN+rVV10": 7.7, "r²SCAN": 7.3, "PBEsol": 8.6, "LDA": 9.0, "HSE06": 8.0}, {"member": "n = 8 (Al40Y8N48)", "r²SCAN+rVV10": 5.9, "r²SCAN": 5.5, "PBEsol": 6.8, "LDA": 7.2, "HSE06": 6.1}, {"member": "n = 12 (Al36Y12N48)", "note": "No value in r²SCAN+rVV10. It's unstable against some strain, so nothing that rests on its stiffness is given."}], "agreement": {"margin": 0.15, "all methods": {"on_each_member's_sign": {"agree": 3, "disagree": 0}, "on_each_pair's_order": {"agree": 3, "disagree": 0}}, "r²SCAN against r²SCAN+rVV10": {"on_each_member's_sign": {"agree": 3, "disagree": 0}, "on_each_pair's_order": {"agree": 3, "disagree": 0}, "mean_difference": -0.4, "mean_absolute_difference_as_percent_of_the_mean_size": 5.9, "mean_absolute_difference_in_changes_between_members_as_percent_of_their_mean_size": 0.0}, "PBEsol against r²SCAN+rVV10": {"on_each_member's_sign": {"agree": 3, "disagree": 0}, "on_each_pair's_order": {"agree": 3, "disagree": 0}, "mean_difference": 0.867, "mean_absolute_difference_as_percent_of_the_mean_size": 12.7, "mean_absolute_difference_in_changes_between_members_as_percent_of_their_mean_size": 5.6}, "LDA against r²SCAN+rVV10": {"on_each_member's_sign": {"agree": 3, "disagree": 0}, "on_each_pair's_order": {"agree": 3, "disagree": 0}, "mean_difference": 1.23, "mean_absolute_difference_as_percent_of_the_mean_size": 18.1, "mean_absolute_difference_in_changes_between_members_as_percent_of_their_mean_size": 11.1}, "HSE06 against r²SCAN+rVV10": {"on_each_member's_sign": {"agree": 3, "disagree": 0}, "on_each_pair's_order": {"agree": 3, "disagree": 0}, "mean_difference": 0.267, "mean_absolute_difference_as_percent_of_the_mean_size": 3.9, "mean_absolute_difference_in_changes_between_members_as_percent_of_their_mean_size": 5.6}}}, {"quantity": "the wurtzite phase's C33, in GPa", "methods_and_checks": ["DFT, for one domain at 0 K, from structures that the learned potential PET-MAD proposed. Each functional has its own relaxations. Against measurements, the stiffness of stress-free cells in r²SCAN+rVV10 had errors of −16 to +14% (19 values) in AlN and its alloys."], "members": [{"member": "n = 0 (Al48N48)", "r²SCAN+rVV10": 384.0, "r²SCAN": 384.0, "PBEsol": 354.0, "LDA": 371.0, "HSE06": 381.0}, {"member": "n = 4 (Al44Y4N48)", "r²SCAN+rVV10": 332.0, "r²SCAN": 332.0, "PBEsol": 306.0, "LDA": 320.0, "HSE06": 329.0}, {"member": "n = 8 (Al40Y8N48)", "r²SCAN+rVV10": 311.0, "r²SCAN": 310.0, "PBEsol": 287.0, "LDA": 301.0, "HSE06": 307.0}, {"member": "n = 12 (Al36Y12N48)", "note": "No value in r²SCAN+rVV10. It's unstable against some strain, so nothing that rests on its stiffness is given."}], "agreement": {"margin": 1.5, "all methods": {"on_each_member's_sign": {"agree": 3, "disagree": 0}, "on_each_pair's_order": {"agree": 3, "disagree": 0}}, "r²SCAN against r²SCAN+rVV10": {"on_each_member's_sign": {"agree": 3, "disagree": 0}, "on_each_pair's_order": {"agree": 3, "disagree": 0}, "mean_difference": -0.333, "mean_absolute_difference_as_percent_of_the_mean_size": 0.1, "mean_absolute_difference_in_changes_between_members_as_percent_of_their_mean_size": 1.4}, "PBEsol against r²SCAN+rVV10": {"on_each_member's_sign": {"agree": 3, "disagree": 0}, "on_each_pair's_order": {"agree": 3, "disagree": 0}, "mean_difference": -26.7, "mean_absolute_difference_as_percent_of_the_mean_size": 7.8, "mean_absolute_difference_in_changes_between_members_as_percent_of_their_mean_size": 8.2}, "LDA against r²SCAN+rVV10": {"on_each_member's_sign": {"agree": 3, "disagree": 0}, "on_each_pair's_order": {"agree": 3, "disagree": 0}, "mean_difference": -11.7, "mean_absolute_difference_as_percent_of_the_mean_size": 3.4, "mean_absolute_difference_in_changes_between_members_as_percent_of_their_mean_size": 4.1}, "HSE06 against r²SCAN+rVV10": {"on_each_member's_sign": {"agree": 3, "disagree": 0}, "on_each_pair's_order": {"agree": 3, "disagree": 0}, "mean_difference": -3.33, "mean_absolute_difference_as_percent_of_the_mean_size": 1.0, "mean_absolute_difference_in_changes_between_members_as_percent_of_their_mean_size": 1.4}}}]}